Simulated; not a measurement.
{"what": "the Fe 2p and O 1s XPS lines at a defect", "defect": "Fe in place of Ga", "passivant": "H", "place": "2.3 Å into the amorphous InGaZnO₄ from interface 1, amorphous InGaZnO₄ under amorphous Al₂O₃", "stack": "amorphous Al₂O₃ on amorphous InGaZnO₄", "model": "The clean cell has 270 atoms and is 11.0 × 11.0 Å in the plane. It repeats 14 Å of amorphous InGaZnO₄ and 11 Å of amorphous Al₂O₃, with no vacuum. The periodic stack has 14 Å of amorphous InGaZnO₄ and 11 Å of amorphous Al₂O₃, with two abrupt interfaces and no hydrogen. Both glasses were melted and quenched together, with walls to keep their cations from mixing, on the learned potential NEP89, and then annealed on the learned potential PET-MAD, while a restraint kept the layers from polarising along the normal. This one was chosen from 8 that r²SCAN relaxed, by their energies, gaps, built-in fields and odd coordinations. r²SCAN aged it by keeping whichever of 630 local disturbances lowered it, and relaxed its atoms and its period at a fixed area. The disorder of so small a cell leaves a built-in field of about 0.4 V/nm in the amorphous InGaZnO₄, in r²SCAN. It is one model of many possible local structures.", "method": "XPS binding energies by ΔSCF in VASP 6.6.1, with plane waves to 420 eV and PAW potentials, in the screened hybrid HSE06, the meta-GGA r²SCAN and the GGA PBEsol, each self-consistent. A binding energy is the total energy with one core electron taken from one atom, less the ground state's, with the atoms held. The valence electrons relax about the hole. The hole is spherical and has no spin, and the other core electrons are frozen, so there are no multiplets, spin–orbit splittings, satellites or widths. The structures were relaxed beforehand in our DFT code's HSE06. The runs have the one k-point (¼, ¼, ¼). The electron leaves the cell, and the hole's periodic images are removed by this study's own solution of Komsa and Pasquarello's model, with the layers' calculated optical permittivities. That leaves a lone hole at its nearest interface, with the thick layer on each side going on for ever, and with any layer of under 8.5 Å between them as it is. No layer has free carriers. The defect has the lowest form that a search found near its site, from starts that were built by rule or proposed by learned potentials. It's named as it was built, and its bonds show what it became. Only a few of the added and near atoms have a hole. Most near ones were picked for a bond to an added atom or for the largest change of their potential in our DFT code, so they aren't typical. Each charge has the spin that a search for lower electronic states found in our DFT code, and keeps it with the hole. Of the charges that stayed at the defect, those given are up to three that HSE06 has lowest as the Fermi level crosses the upper half of the gap of amorphous InGaZnO₄, with the one at its top, and the neutral one of a bare O vacancy. None under −4 was tried, and those over +4 only for some impurities and added protons. The defect's own images are removed by that model too, with static permittivities, and its cell is lined up with the clean stack at the far atoms. The PAW files are Al_GW, Fe_pv, Ga_d, H, In_d, O and Zn. VASP's warning from BRMIX comes once, as a charged cell's run starts from neutral atoms' densities, and is harmless there. Where mixing didn't settle, a run went on by direct minimisation, and any error from FEXCP is that first try's.", "known_errors": "Against measurements, this study's HSE06 values (r²SCAN's at metals) were off on average by 0.32 eV (28.4%) in 55 shifts of atoms at interfaces or defects (with the right sign in 50 of the 51 of 0.3 eV or more), 0.33 eV (12.1%) in 16 shifts between layers (with the right sign in 16 of the 16 of 0.3 eV or more) and 0.42 eV (42% of a typical shift of 1 eV) in 38 lines counted from another element's or from a metal's Fermi level. Our marks are 25% with nine right signs in ten for each of the first two groups, and 0.5 eV for the third. By those, the first misses. Without GeO₂'s values, whose miss led us to change Ge's PAW file, the first group was 0.29 eV (26.6%) off, and the first misses. 49 more measured values have no calculated one. A measured peak's assignment to a bonding is itself often inferred, and some were measured on another shell, as Ga's and Ge's 3d. Of the shifts in the first two groups, O's 12 were 0.50 eV (32.1%) off. As a test of the frozen core, HSE06's shifts between gas molecules were set against all-electron ΔSCF in PySCF: Fe 2p wasn't tested; O 1s was, on average over 15 shifts, 0.02 eV (1%) off. In r²SCAN, a cell of twice the area moved six shifts in three clean stacks by up to 0.04 eV (4% of a shift of 1 eV), and a 4 × 4 mesh of k-points by up to 0.01. A shift between two layers includes this model's interface dipole. Its error can only be judged from the band offsets, which have the functional's own error too. In our DFT code's HSE06 its barrier for holes from amorphous InGaZnO₄ into amorphous Al₂O₃, as a mean over its interfaces, is 1.21 eV (127%) under one laboratory's measurement, and has the opposite sign, so which side's band edge is the higher is probably wrong here. Over this study's defects the size checks average 0.02, 0.03 and 0.07 eV at charges 0, ±1 and ±2 (about 9, 3 and 6% of the initial-state changes), though far-reaching forms have none. At ±3 and ±4, where few have one, the correction for the defect's images averages 0.4 eV (25%). No higher charge has one, so those are the least sure. ", "notes": ["An unpaired electron splits the lines of the atoms that it lies on, and the values are of the mean.", "No value is given where it wasn't run, as r²SCAN's hole had drawn electrons into an empty level. That is so in HSE06 for Fe271 in charge +1.", "No value is given where the hole pulls an empty level under the filled ones, and draws electrons into it, which sudden photoemission need not do. That is so in r²SCAN and PBEsol for Fe271 in charge +1, and in PBEsol for O268 in charge +1."], "conventions": "A shift is positive where the binding energy is higher, and counts from a layer's mean line in the clean stack: O 1s from that of the amorphous InGaZnO₄ and O 1s from that of the amorphous Al₂O₃. A mean line is that of the layer's regular inner atoms, with their mean initial state and the mean screening of up to three of them. A shift's initial-state part is that of the core's Kohn–Sham level in the ground state, and its final-state part is the rest, which comes from how the hole is screened. Where both layers have an element, each atom's shift counts from the layer in which it lies. No shift between the two layers is given, since this model's interface dipole is probably far from a real stack's. Each binding energy is calculated as a difference from the same line in a gas, and put on an absolute scale by the measured O 1s at 539.9 eV in H₂O (as given in Huang, J. Chem. Theory Comput., 20, 7990, 2024). A shift uses no measured value. The valence edge of amorphous InGaZnO₄ is its bulk's, at the layer's middle in the clean stack, in each functional's own bands, and a crystal's includes spin–orbit coupling. Its distance from this cell's last filled level is our DFT code's, with r²SCAN's for PBEsol. A measurement from the Fermi level is higher by that level's height over the edge. An IAO charge is an atom's charge in our DFT code's intrinsic atomic orbitals, in HSE06, without the hole. Atoms keep their numbers in the clean stack. A depth counts from the plane that divides two layers, which an interface's own atoms can lie on either side of. Interface 1 is amorphous InGaZnO₄ under amorphous Al₂O₃. Interface 2 is amorphous InGaZnO₄ over amorphous Al₂O₃. Added atoms follow the last. A change is an atom's binding energy with the defect, less its own in the clean stack. Places in Å count from the defect's centre, with z across the layers.", "mean_lines_of_the_clean_stack": [{"line": "O 1s", "layer": "amorphous InGaZnO₄", "inner_atoms": 45, "of_which_a_hole_counts_in_the_mean": 3, "shift_eV": "the zero", "O 1s binding energy from the valence edge of amorphous InGaZnO₄, eV": {"HSE06": 527.74, "r²SCAN": 528.57, "PBEsol": 528.93}, "standard_deviation_of_their_initial_state_shifts_in_PBEsol_eV": 0.34, "slope_of_the_layer's_initial_state_shifts_along_z_in_PBEsol_eV_per_nm": -0.08, "part of the line that is screening by the other layers, in the continuum model, eV": 0.02}, {"line": "O 1s", "layer": "amorphous Al₂O₃", "inner_atoms": 40, "of_which_a_hole_counts_in_the_mean": 3, "shift_eV": "the zero", "standard_deviation_of_their_initial_state_shifts_in_PBEsol_eV": 0.42, "slope_of_the_layer's_initial_state_shifts_along_z_in_PBEsol_eV_per_nm": 0.22, "part of the line that is screening by the other layers, in the continuum model, eV": -0.05}], "the_same_atoms_in_the_clean_stack": [{"atom": "O246", "place": "1.7 Å into the amorphous InGaZnO₄ from interface 1", "bonds_angstrom": {"Ga18": 1.814, "Zn47": 1.883, "In40": 2.163}, "bond_angles_degrees": [92, 125, 131], "iao_charge": -0.97, "O 1s shift, eV": {"HSE06": -0.69, "r²SCAN": -0.64, "PBEsol": -0.56}, "parts_of_PBEsol's_shift_eV": {"initial_state": -0.89, "final_state": 0.33}}, {"atom": "O268", "place": "0.7 Å into the amorphous InGaZnO₄ from interface 1", "bonds_angstrom": {"Ga3": 1.816, "Al180": 1.858, "Ga12": 2.02}, "bond_angles_degrees": [96, 97, 135], "iao_charge": -0.85, "O 1s shift, eV": {"HSE06": -0.33, "r²SCAN": -0.3, "PBEsol": -0.29}, "parts_of_PBEsol's_shift_eV": {"initial_state": -0.91, "final_state": 0.62}}], "with_the_defect": [{"charge": "+1", "net_spin_moment_mu_B": 5, "hirshfeld_spins_in_dft's_HSE06": {"O74": 0.11, "O103": 0.11, "O138": 0.12, "O266": 0.12, "O268": 0.25, "Fe271": 4.14}, "Fermi levels at which our DFT code's HSE06 has it lowest of the charges that stayed at the defect, in eV over the valence edge of amorphous InGaZnO₄ where that layer comes nearest, in a gap of 2.62 eV": [0.93, 2.62], "place": "1.6 Å into the amorphous InGaZnO₄ from interface 1", "new_bonds_angstrom": {"O74–Fe271": 2.05, "O103–Fe271": 2.01, "O138–Fe271": 1.98, "O246–H272": 0.99, "O266–Fe271": 2.03, "O268–Fe271": 1.81}, "broken_bonds_angstrom": {"In40–O246": 2.54}, "atoms_with_a_hole": [{"atom": "Fe271", "which": "added", "place": "2.3 Å into the amorphous InGaZnO₄ from interface 1", "bonds_angstrom": {"O268": 1.812, "O138": 1.984, "O103": 2.01, "O266": 2.028, "O74": 2.054}, "iao_charge": 1.75}, {"atom": "O246", "which": "bonded to the added H", "place": "1.5 Å into the amorphous InGaZnO₄ from interface 1", "bonds_angstrom": {"H272": 0.987, "Ga18": 1.911, "Zn47": 1.978}, "bond_angles_degrees": [108, 110, 129], "iao_charge": -0.85, "O 1s shift, eV": {"HSE06": 1.8, "r²SCAN": 1.81, "PBEsol": 1.66}, "parts_of_PBEsol's_shift_eV": {"initial_state": 0.74, "final_state": 0.92}, "change_eV": {"HSE06": 2.48, "r²SCAN": 2.45, "PBEsol": 2.22}, "parts_of_PBEsol's_change_eV": {"initial_state": 1.64, "final_state": 0.58}}, {"atom": "O268", "which": "bonded to the added Fe", "place": "0.7 Å into the amorphous InGaZnO₄ from interface 1", "bonds_angstrom": {"Fe271": 1.812, "Al180": 1.881, "Ga12": 2.08}, "bond_angles_degrees": [95, 96, 139], "iao_charge": -0.93, "O 1s shift, eV": {"HSE06": -0.18, "r²SCAN": -0.19}, "change_eV": {"HSE06": 0.15, "r²SCAN": 0.11}}], "near_atoms_angstrom": {"Zn47": [1.15, -0.53, 0.78], "O246": [-0.36, -1.54, 0.01], "O103": [-0.24, 0.77, -1.85], "O268": [0.0, 1.86, 0.87], "O266": [2.08, 0.41, -0.7], "Fe271": [0.85, 2.02, -0.72], "H272": [-0.85, -2.02, 0.73], "O105": [-2.5, 0.08, 0.97], "Ga6": [1.32, -0.22, -2.38], "Ga18": [-0.42, -2.64, -1.55], "O240": [-0.21, -2.08, 3.2], "Al149": [-3.23, -1.46, 1.43], "O130": [-3.42, -1.74, -0.36], "Ga12": [-1.02, 3.66, 0.7], "O204": [-2.11, -2.86, 1.59], "O74": [0.05, 3.91, -0.79], "O138": [2.6, 2.97, -0.68], "O253": [-1.17, -4.16, -0.91], "Ga8": [-2.38, -4.26, 0.46]}, "PBEsol's initial-state changes of the near atoms' lines, with no hole, eV": {"Zn47 2p": 0.49, "O246 1s": 1.64, "O103 1s": 0.44, "O268 1s": 0.67, "O266 1s": 0.33, "O105 1s": 0.48, "Ga6 2p": 0.25, "Ga18 2p": 0.61, "O240 1s": 0.3, "Al149 2p": 0.38, "O130 1s": 0.31, "Ga12 2p": 0.33, "O204 1s": 0.67, "O74 1s": 0.3, "O138 1s": 0.07, "O253 1s": 0.22, "Ga8 2p": 0.29}}], "agreement_of_the_functionals_on_the_changes": {"margin": 0.1, "all methods": {"on_each_atom's_sign": {"agree": 2, "disagree": 0}, "on_each_pair's_order": {"agree": 1, "disagree": 0}}, "r²SCAN against HSE06": {"on_each_atom's_sign": {"agree": 2, "disagree": 0}, "on_each_pair's_order": {"agree": 1, "disagree": 0}, "mean_difference": -0.035, "mean_absolute_difference_as_percent_of_the_mean_size": 2.7, "mean_absolute_difference_in_changes_between_atoms_as_percent_of_their_mean_size": 0.4}}, "median minutes for one hole on 32 CPUs, with each functional starting from the last one's orbitals": {"PBEsol": 7.9, "r²SCAN": 6.3, "HSE06": 59.2}, "run_times": ["single points of the ground state in VASP, in PBEsol, then r²SCAN, then HSE06, 2 runs (270 to 271 atoms): 6,063 to 8,634 s each on 32 vCPUs (AMD EPYC, Intel Xeon).", "single points with a core hole in VASP, in PBEsol, then r²SCAN, then HSE06, 10 runs (270 to 271 atoms): 3,906 to 11,931 s each on 32 vCPUs (AMD EPYC, Intel Xeon).", "single points with a core hole in VASP, in PBEsol, then r²SCAN, 2 runs (271 atoms): 2,645 to 4,810 s each on 32 vCPUs (AMD EPYC)."]}